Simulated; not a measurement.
{"formula": "TiAuIn", "space_group": "P6_3/mmc", "property": "magnetic ground state among collinear orders", "method": {"name": "r²SCAN", "program": "dft", "known_error": "On metals with no moment on V to Ni or in an f shell in our tests, it told rightly whether a magnet has a net moment or is an antiferromagnet in 4 of 7, gave moments to 7 of 18 that have no magnetic order, and made weak magnets' moments several times too large. Its competing phases and elements may have used any of our builds. Put on one zero, their energies agreed within 0.13 meV per atom in nine of ten, but about one magnetic run in fifty ended in another state."}, "notes": ["The moments are spins alone, and a site's is that within a sphere whose radius is about 0.4 of its atom's shortest bond.", "The values with spin–orbit coupling rest on a further run, with no atom moved and the spins started along c. All the others leave it out.", "r²SCAN can give a metal moments that are too large, or that the real one lacks, and can choose the wrong order."], "caution": "Some of these results are doubtful; see the notes after them.", "values": {"magnetic_order": "antiferromagnetic", "kind_of_order_is_decided_in_this_method": true, "net_moment_μB_per_formula_unit": 0.0, "site_moments_μB": {"Ti": [1.22, -1.22]}, "with_spin_orbit": {"sizes_of_spin_moments_μB": {"Ti": 1.22}}, "without_it_on_the_same_k_points": {"sizes_of_spin_moments_μB": {"Ti": 1.23}}, "list_of_orders_from_another_structure_or_filling": [{"order": "the ground state's order (spins opposed in none of the Ti–Ti pairs at 2.99 Å and 2/3 at 4.66 Å)", "energy_meV_per_magnetic_atom": -42}, {"order": "spins opposed in all of the Ti–Ti pairs at 2.99 Å and 2/3 at 4.66 Å", "energy_meV_per_magnetic_atom": -17.5}, {"order": "parallel spins", "energy_meV_per_magnetic_atom": 0}, {"order": "spins opposed in half of the Ti–Ti pairs at 2.99 Å and 2/3 at 4.66 Å", "energy_meV_per_magnetic_atom": 4.7}]}, "structure": {"cell": {"a": 4.663, "c": 5.998}, "sites": [["Ti", "2a", 0, 0, 0], ["Au", "2c", "1/3", "2/3", 0.25], ["In", "2d", "1/3", "2/3", 0.75]], "relaxed_in": "r²SCAN", "starting_structure": "a calculated one from the Alexandria database"}, "ground_state": {"method": "r²SCAN", "program": "dft", "energy_above_hull_meV_per_atom": 46}, "notes_on_the_results": {"notes": ["By their coarse meshes of k-points, the list's energies can be several meV off.", "The runs in the list of orders had another structure, spin state or filling of the orbitals than the ground state, so their energies don't measure the coupling of its spins.", "Another structure of this formula, one built by analogy with a form of ZrAuIn, in space group F-43m, lies 42 meV per atom below the crystal.", "Spins are parallel out to 3.00 Å, and opposed in 2/3 of the Ti–Ti pairs at 4.66 Å and in 2/3 at 5.54 Å. The spins form alternating (100) layers, 4.0 Å apart.", "This is the lowest state found from seven collinear starts. The list's distances and energies, per Ti, are from rougher runs with fewer k-points, on the structure to which parallel spins first relaxed. With the two compared states relaxed and with the full k-points, this state lies 18.5 meV per Ti below parallel spins. The list leaves out further states, from +14.8 up.", "Parallel spins gain 28 meV per Ti by a distortion that changes the crystal's symmetry, to which an opposed order led, and the comparison allows for that.", "In its magnetic order, a distortion strains the crystal by up to 1.3% and shifts atoms by up to 0.05 Å, which is averaged out in the structure that is given."]}}